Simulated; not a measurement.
{"material": "amorphous SiO₂/largely crystalline HfO₂ with an oxide layer of 50% Nb and 50% W", "family": "dipole layers between amorphous silica and largely crystalline hafnia", "design": {"dopant": "W", "codopant": "Nb", "share": 50}, "added_cations_1e14_per_cm2": {"Nb": 3.63, "W": 3.63}, "method": "Learned potentials made this structure. NEP89 quenched the two films, and PET-MAD relaxed them, and then, with every mass set to 25 u, melted the middle of the stack at 5000 K, held it at 3200 K for 4.5 ps, cooled it to 1400 K in 9 ps and then to 100 K, and relaxed it. r²SCAN at 500 eV (PAW, Γ point, dipole correction) then relaxed it for up to 12 steps, towards 0.12 eV/Å. Atoms tagged 0 stayed where the potentials put them, and those tagged 2 moved as one body. The undoped stacks' and crystalline oxides' values were calculated beforehand in the DFT code, with the same PAW files. A threshold shift is the vacuum step of a blank, which is the same stack with a layer of HfO₂, less this stack's.", "check_against_measurements": "This method missed its check: for six elements, differences between mean shifts were 0.32 V off, where 0.25 was allowed and predicting no change gives 0.44. That supports a large change's direction, and not its size. The other quantities are unchecked. No measured shift was compared for Nb. No measured shift was compared for W.", "limits": "There is no silicon channel, gate metal or fixed charge, and the layer was put at the interface by hand. The potentials have no explicit long-range electrostatics. PET-MAD's energies favour large dipoles more than r²SCAN's do, so it probably exaggerates differences between layers. The slab's free faces can set its gap. The melt's height is fixed by an assumed volume for each oxide, which the added thickness mostly repeats.", "note": "This is one small glass. Its step scatters from glass to glass by 0.6 to 1.2 V, depending on the layer, so only the mean of many is a prediction. A state's shares are as the DFT code divides it among the atoms, and another division would give other shares.", "zero_of_the_shifts": "The blank only adds HfO₂ to HfO₂, which should shift nothing, yet its vacuum step lies 0.26 ± 0.05 V from that of the stack with no layer, for an unknown cause. So the zero of these shifts is unsure by about that much, and those from the blank were mostly more negative than the measured ones. This layer's mean shift is negative from the blank and positive from the stack with no layer, so the calculation doesn't show which way it moves a threshold.", "threshold_shift_of_all_cells_V": {"mean": -0.251, "standard_error": 0.067, "cells": 125, "mean_from_the_stack_with_no_layer": 0.015}, "r2SCAN": {"vacuum_step_hafnia_less_silica_eV": -2.464, "slab_gap_eV": 2.037, "highest_filled_state_shares": {"O": 0.95, "Si": 0.05, "Hf": 0.0, "W": 0.0, "Nb": 0.0}, "lowest_empty_state_shares": {"O": 0.38, "Si": 0.0, "Hf": 0.07, "W": 0.5, "Nb": 0.05}, "threshold_shift_V": 0.847, "largest_force_left_eV_per_angstrom": 0.159, "dopants": {"Nb": {"effective_coordination_number": 4.46, "oxygen_bond_angstrom": 1.909, "share_of_its_oxygens_on_Si": 0.0, "share_of_its_oxygens_on_Hf": 0.78}, "W": {"effective_coordination_number": 4.57, "oxygen_bond_angstrom": 1.83, "share_of_its_oxygens_on_Si": 0.11, "share_of_its_oxygens_on_Hf": 0.39}}, "Si_O_Si_bridges": 47, "oxygens_on_one_Si": 3, "O_O_bonds": 0}, "structure_from_the_learned_potentials": {"cell_angstrom": [10.5, 10.5, 30.0], "elements": "O O O O Si O Si O O O O O Si O O Si Si Si O Si Si O O O Si O Si O O Si O O O Si O O O O O Si Si O O Si O O O O O Si Si O O O O O O Si Si O Si O O O Si Si O O Si O O Si O O Hf Hf O O O O O O O O O Hf Hf O Hf O Hf Hf Hf Hf O O Hf O Hf O O O O O O O O Hf Hf O Hf Hf Hf O O O Hf O O O O O O Hf O Hf O O O O O O Hf Hf O O O Hf O O O O Hf Hf O O W O O Nb O W O O O O O O W O O Nb O Nb O W O Nb O O O O O O", "tags": "101100001101111010111001000011101101111100010001011101000000111001010010112112121122211212111222212212111212222211222221211211111212212111122212111111111111111111111111111111", "positions_angstrom": [[2.678, 7.411, 10.229], [8.443, 6.073, 7.638], [6.36, 6.038, 12.282], [4.138, 9.52, 10.139], [9.724, 2.888, 8.119], [2.887, 0.908, 7.823], [4.263, 3.494, 6.791], [10.034, 6.24, 5.628], [0.884, 9.387, 9.832], [9.633, 0.072, 11.139], [4.219, 4.968, 6.124], [9.992, 6.659, 9.979], [3.5, 1.815, 9.04], [4.884, 6.024, 10.178], [1.021, 5.913, 12.065], [7.697, 0.242, 5.649], [1.424, 2.164, 11.491], [8.454, 5.959, 6.004], [5.69, 0.381, 11.804], [2.268, 4.934, 11.726], [4.869, 6.315, 11.782], [3.634, 6.554, 7.986], [2.22, 6.694, 5.822], [10.426, 2.655, 11.073], [1.938, 1.7, 6.737], [7.77, 4.581, 5.414], [6.352, 8.117, 5.908], [4.83, 7.526, 5.764], [7.923, 5.132, 10.224], [5.398, 10.486, 10.248], [7.909, 4.216, 12.979], [3.028, 2.708, 6.035], [8.902, 8.793, 8.771], [9.066, 5.619, 9.112], [8.655, 2.882, 6.932], [9.086, 1.802, 9.126], [4.512, 7.869, 12.095], [3.668, 5.422, 12.426], [2.436, 1.905, 10.239], [9.278, 1.566, 10.702], [7.491, 9.409, 8.292], [9.236, 10.458, 5.205], [0.541, 7.594, 7.722], [0.669, 9.776, 11.461], [6.641, 9.567, 5.176], [3.904, 3.24, 8.384], [10.012, 4.357, 8.754], [6.73, 9.851, 9.638], [6.643, 8.289, 7.491], [3.403, 6.163, 9.512], [7.782, 5.357, 11.84], [2.212, 9.237, 12.002], [7.672, 0.173, 7.283], [10.42, 8.409, 12.054], [0.144, 10.117, 7.49], [0.609, 8.67, 5.321], [5.844, 3.1, 6.62], [0.024, 8.908, 8.57], [0.727, 7.261, 6.122], [7.322, 1.73, 5.096], [10.3, 6.886, 11.592], [2.026, 3.433, 12.302], [2.504, 4.919, 10.089], [1.306, 0.767, 5.565], [0.179, 10.134, 5.86], [3.341, 8.554, 11.162], [0.671, 2.4, 7.538], [8.943, 6.38, 12.32], [3.73, 6.478, 6.388], [7.495, 7.1, 5.362], [4.97, 1.322, 9.49], [7.357, 3.101, 6.003], [6.168, 4.196, 18.653], [2.659, 7.691, 20.39], [7.396, 7.129, 24.475], [9.668, 3.654, 20.408], [6.233, 2.109, 13.865], [8.544, 1.88, 24.903], [9.874, 1.847, 21.288], [8.87, 3.631, 23.09], [5.297, 10.278, 18.809], [2.062, 5.389, 19.66], [3.293, 5.376, 24.901], [0.896, 3.627, 22.898], [0.857, 8.879, 24.856], [1.207, 0.93, 20.861], [4.669, 9.386, 16.956], [8.545, 8.878, 24.904], [5.884, 3.566, 20.656], [6.144, 3.632, 22.891], [3.96, 6.413, 19.384], [7.932, 5.052, 14.796], [7.698, 5.584, 18.78], [7.396, 3.63, 24.477], [3.299, 8.883, 24.9], [6.103, 8.881, 24.845], [4.735, 8.882, 23.37], [1.267, 2.802, 19.917], [9.987, 8.88, 23.381], [3.298, 1.88, 24.899], [10.263, 5.351, 21.327], [3.615, 3.63, 23.082], [7.786, 4.465, 20.573], [2.838, 0.006, 20.3], [4.961, 1.738, 21.283], [3.62, 7.13, 23.09], [7.438, 9.481, 20.656], [4.735, 1.882, 23.37], [7.399, 0.128, 24.477], [0.854, 1.881, 24.858], [9.987, 1.881, 23.382], [2.149, 3.628, 24.48], [9.302, 9.116, 19.578], [5.046, 5.528, 21.108], [8.868, 7.133, 23.085], [6.098, 5.38, 24.847], [2.149, 7.13, 24.481], [6.146, 7.128, 22.889], [0.898, 7.132, 22.896], [6.008, 6.888, 19.14], [3.618, 0.132, 23.083], [3.752, 2.97, 15.483], [3.696, 7.985, 18.081], [2.153, 0.129, 24.482], [8.368, 5.614, 16.927], [6.651, 7.597, 20.922], [1.221, 1.337, 15.224], [0.447, 7.975, 18.949], [6.942, 1.713, 19.898], [0.851, 5.384, 24.849], [5.07, 8.86, 21.194], [8.541, 5.382, 24.9], [4.732, 5.379, 23.372], [2.163, 9.209, 18.95], [6.103, 1.882, 24.844], [6.218, 4.619, 15.599], [0.435, 10.477, 19.361], [5.126, 3.677, 16.839], [10.259, 8.719, 21.308], [8.871, 0.13, 23.091], [0.897, 0.129, 22.901], [6.146, 0.129, 22.89], [0.807, 6.939, 20.695], [9.983, 5.383, 23.376], [1.21, 3.908, 17.418], [2.747, 10.282, 17.338], [10.316, 5.044, 16.96], [8.392, 7.243, 19.838], [3.773, 4.989, 17.852], [2.968, 1.404, 16.031], [4.303, 0.295, 15.475], [7.067, 1.05, 12.852], [4.929, 8.155, 15.283], [3.907, 3.504, 19.995], [8.997, 1.58, 16.372], [1.173, 0.774, 12.257], [7.164, 9.869, 13.682], [9.74, 4.262, 15.388], [9.92, 0.867, 15.05], [9.861, 5.202, 18.852], [9.768, 9.682, 15.251], [7.766, 1.582, 18.094], [7.819, 1.925, 11.39], [5.748, 0.127, 20.54], [7.714, 7.018, 14.739], [2.544, 3.712, 18.87], [8.394, 10.373, 18.328], [6.691, 8.528, 14.942], [0.602, 6.476, 16.52], [8.922, 1.327, 13.626], [6.255, 2.002, 17.074], [6.739, 9.329, 16.582], [8.955, 2.905, 18.619], [3.267, 2.324, 17.812]]}, "structure_after_r2SCAN": {"cell_angstrom": [10.5, 10.5, 30.0], "elements": "O O O O Si O Si O O O O O Si O O Si Si Si O Si Si O O O Si O Si O O Si O O O Si O O O O O Si Si O O Si O O O O O Si Si O O O O O O Si Si O Si O O O Si Si O O Si O O Si O O Hf Hf O O O O O O O O O Hf Hf O Hf O Hf Hf Hf Hf O O Hf O Hf O O O O O O O O Hf Hf O Hf Hf Hf O O O Hf O O O O O O Hf O Hf O O O O O O Hf Hf O O O Hf O O O O Hf Hf O O W O O Nb O W O O O O O O W O O Nb O Nb O W O Nb O O O O O O", "tags": "101100001101111010111001000011101101111100010001011101000000111001010010112112121122211212111222212212111212222211222221211211111212212111122212111111111111111111111111111111", "positions_angstrom": [[2.715, 7.315, 10.264], [8.443, 6.073, 7.638], [6.396, 5.992, 12.346], [4.161, 9.418, 10.052], [9.724, 2.888, 8.119], [2.887, 0.908, 7.823], [4.263, 3.494, 6.791], [10.034, 6.24, 5.628], [0.993, 9.281, 9.793], [9.775, -0.007, 10.968], [4.219, 4.968, 6.124], [10.002, 6.657, 9.981], [3.462, 1.829, 9.048], [4.921, 5.945, 10.186], [1.026, 5.868, 12.06], [7.697, 0.242, 5.649], [1.413, 2.142, 11.504], [8.454, 5.959, 6.004], [5.653, 0.153, 11.86], [2.287, 4.902, 11.721], [4.906, 6.253, 11.788], [3.634, 6.554, 7.986], [2.22, 6.694, 5.822], [10.379, 2.609, 11.193], [1.938, 1.7, 6.737], [7.77, 4.581, 5.414], [6.352, 8.117, 5.908], [4.83, 7.526, 5.764], [7.928, 5.151, 10.227], [5.361, 10.44, 10.249], [7.954, 4.036, 12.818], [3.028, 2.708, 6.035], [8.902, 8.801, 8.795], [9.068, 5.622, 9.107], [8.655, 2.882, 6.932], [9.038, 1.874, 9.186], [4.579, 7.818, 12.063], [3.686, 5.386, 12.432], [2.336, 1.937, 10.181], [9.305, 1.489, 10.72], [7.491, 9.409, 8.292], [9.236, 10.458, 5.205], [0.541, 7.594, 7.722], [0.778, 9.731, 11.397], [6.641, 9.567, 5.176], [3.904, 3.24, 8.384], [10.012, 4.357, 8.754], [6.734, 9.9, 9.632], [6.643, 8.289, 7.491], [3.44, 6.096, 9.502], [7.822, 5.329, 11.851], [2.301, 9.188, 11.99], [7.672, 0.173, 7.283], [10.494, 8.393, 12.068], [0.144, 10.117, 7.49], [0.609, 8.67, 5.321], [5.844, 3.1, 6.62], [0.024, 8.908, 8.57], [0.727, 7.261, 6.122], [7.322, 1.73, 5.096], [10.32, 6.865, 11.588], [2.039, 3.404, 12.302], [2.533, 4.861, 10.089], [1.306, 0.767, 5.565], [0.179, 10.134, 5.86], [3.402, 8.481, 11.131], [0.671, 2.4, 7.538], [8.954, 6.382, 12.327], [3.73, 6.478, 6.388], [7.495, 7.1, 5.362], [4.885, 1.33, 9.636], [7.357, 3.101, 6.003], [6.29, 2.963, 18.579], [2.843, 6.42, 20.284], [7.583, 5.857, 24.404], [9.832, 2.386, 20.325], [6.681, 1.346, 14.146], [8.731, 0.607, 24.832], [10.047, 0.576, 21.215], [9.057, 2.358, 23.019], [5.49, 9.018, 18.725], [2.222, 4.122, 19.576], [3.48, 4.103, 24.83], [1.083, 2.354, 22.827], [1.044, 7.606, 24.785], [1.374, -0.337, 20.772], [4.874, 8.178, 16.784], [8.732, 7.605, 24.833], [6.041, 2.304, 20.562], [6.332, 2.359, 22.82], [4.137, 5.16, 19.259], [8.025, 4.076, 14.791], [7.859, 4.308, 18.71], [7.583, 2.357, 24.406], [3.486, 7.61, 24.829], [6.29, 7.608, 24.774], [4.922, 7.609, 23.299], [1.412, 1.54, 19.832], [10.174, 7.607, 23.31], [3.486, 0.607, 24.828], [10.434, 4.074, 21.25], [3.802, 2.357, 23.012], [7.944, 3.189, 20.502], [3.019, -1.262, 20.219], [5.138, 0.47, 21.21], [3.807, 5.858, 23.019], [7.614, 8.208, 20.569], [4.922, 0.609, 23.299], [7.586, -1.144, 24.406], [1.042, 0.608, 24.787], [10.174, 0.608, 23.311], [2.336, 2.356, 24.409], [9.476, 7.841, 19.5], [5.214, 4.265, 21.03], [9.055, 5.86, 23.014], [6.286, 4.108, 24.776], [2.336, 5.857, 24.41], [6.333, 5.856, 22.818], [1.085, 5.86, 22.826], [6.184, 5.628, 19.073], [3.806, -1.14, 23.012], [3.846, 1.716, 15.409], [3.924, 6.741, 17.969], [2.341, -1.143, 24.411], [8.569, 4.476, 16.888], [6.828, 6.319, 20.85], [1.284, -0.156, 15.168], [0.626, 6.71, 18.87], [7.105, 0.443, 19.82], [1.038, 4.111, 24.778], [5.254, 7.585, 21.122], [8.728, 4.11, 24.829], [4.92, 4.107, 23.301], [2.369, 7.944, 18.86], [6.29, 0.61, 24.773], [6.306, 3.62, 15.616], [0.621, 9.199, 19.29], [5.264, 2.476, 16.709], [10.434, 7.447, 21.232], [9.059, -1.143, 23.02], [1.084, -1.144, 22.83], [6.334, -1.144, 22.82], [0.983, 5.663, 20.595], [10.17, 4.11, 23.305], [1.326, 2.612, 17.319], [2.938, 9.025, 17.244], [10.48, 3.807, 16.862], [8.57, 5.965, 19.771], [3.894, 3.723, 17.748], [3.059, 0.14, 15.937], [4.429, -0.896, 15.357], [7.191, 0.365, 12.854], [5.314, 7.063, 15.122], [4.059, 2.222, 19.89], [9.141, 0.4, 16.294], [1.248, 0.71, 12.207], [7.17, 9.083, 13.447], [9.822, 3.138, 15.269], [9.951, -0.391, 14.952], [10.032, 3.922, 18.768], [9.415, 8.47, 15.051], [7.893, 0.322, 18.005], [7.9, 1.535, 11.598], [5.92, -1.145, 20.457], [7.958, 6.046, 14.874], [2.689, 2.446, 18.775], [8.604, 9.137, 18.262], [7.04, 7.64, 14.767], [0.83, 5.213, 16.461], [9.133, 0.322, 13.545], [6.388, 0.812, 17.002], [6.895, 8.467, 16.408], [9.04, 1.678, 18.542], [3.371, 1.046, 17.72]]}, "run_times": ["melt and quench of 2 cells with the learned potential PET-MAD, 64 runs (174 atoms): 2,181 to 5,642 s each on 4 vCPUs (AMD EPYC, Intel Xeon).", "r²SCAN relaxation, 128 runs (174 atoms): 111 to 949 s each on 16 vCPUs (AMD EPYC, Intel Xeon).", "HSE06 single point, 4 runs (174 atoms): 442 to 530 s each on 16 vCPUs (AMD EPYC)."]}